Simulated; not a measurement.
{"formula": "SrMgIn", "space_group": "P-62m", "property": "magnetic ground state among collinear orders", "method": {"name": "r²SCAN", "program": "dft", "known_error": "On metals with no moment on V to Ni or in an f shell in our tests, it told rightly whether a magnet has a net moment or is an antiferromagnet in 4 of 7, gave moments to 7 of 18 that have no magnetic order, and made weak magnets' moments several times too large. Its competing phases and elements may have used any of our builds. Put on one zero, their energies agreed within 0.13 meV per atom in nine of ten, but about one magnetic run in fifty ended in another state."}, "notes": ["The moments are spins alone, and a site's is that within a sphere whose radius is about 0.4 of its atom's shortest bond.", "A label such as In2 counts that element's sites, in the structure's order."], "caution": "Some of these results are doubtful; see the notes after them.", "values": {"magnetic_order": "antiferromagnetic", "kind_of_order_is_decided_in_this_method": true, "net_moment_μB_per_formula_unit": 0.0, "site_moments_μB": {"In2": [0.13, -0.13]}, "list_of_orders": [{"order": "the ground state's order (spins opposed in all of the In2–In2 pairs at 4.61 Å and 1/3 at 4.80 Å)", "energy_meV_per_magnetic_atom": -10.1}, {"order": "spins opposed in all of the In2–In2 pairs at 4.61 Å and none at 4.80 Å", "energy_meV_per_magnetic_atom": -7.6}, {"order": "no moments", "energy_meV_per_magnetic_atom": 0}]}, "structure": {"cell": {"a": 8.254, "c": 4.68}, "sites": [["Sr", "3f", 0.4173, 0, 0], ["Mg", "3g", 0.7609, 0, 0.5], ["In", "1a", 0, 0, 0], ["In", "2d", "1/3", "2/3", 0.5]], "relaxed_in": "r²SCAN", "starting_structure": "a calculated one from the Alexandria database"}, "ground_state": {"method": "r²SCAN", "program": "dft", "energy_above_hull_meV_per_atom": 36}, "notes_on_the_results": {"notes": ["By their coarse meshes of k-points, the list's energies can be several meV off.", "The crystal lies 36 meV per atom above another structure of this formula, one built by analogy with a form of SrMgPt, in space group P4/nmm.", "Spins are opposed in all of the In2–In2 pairs at 4.68 Å and in 1/3 at 4.77 Å. The spins form (101) layers 1.3 to 2.6 Å apart, two up and two down. Only some starts reach its moments, and DFT often gives such a metal moments that the real one lacks, so this one's may not be real.", "This is the lowest state found from nine collinear starts. The list's distances and energies, per magnetic atom, are from rougher runs with fewer k-points, on the structure to which parallel spins first relaxed. With the two compared states relaxed and with the full k-points, this state lies 6.4 meV per magnetic atom below the state without moments. The atoms that count as magnetic here are 2/3 of the In."]}}